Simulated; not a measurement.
{"series": "P in place of the X (X is the site's own atom), at the dangling bond that H124 leaves in a stack of SiO₂ on Si(110), and in stacks of the same bonding, by the channel's share of Ge", "what_changes": "the channel's share of Ge", "about": "These values are gathered from the members' own records, and the series may have further members that aren't given here. A pair of members is compared in the methods that have both. The methods disagree on it if two put it in opposite orders, each by more than any stated margin, and it's otherwise too close to tell if one is within that margin. Signs are counted likewise. A percentage is null where the mean size is within the margin. Agreement between methods doesn't show that they're right.", "quantities": [{"quantity": "the energy that passivation takes up, in eV, with atoms exchanged with their elements and the Fermi level at mid-gap in the material that each member names", "methods_and_checks": [{"for": ["0%: a dangling bond on Si, backed by three Si (a centre of the Pb family), with Si"], "about": "Plane-wave PAW DFT, with waves that fade out about a cutoff of 510 eV and end at 561, the one k-point (¼, ¼, ¼) and 0.01 eV of Gaussian smearing. The meta-GGA r²SCAN and the screened hybrid HSE06 each relaxed all the atoms, at a fixed lattice. The learned potential PET-MAD proposed the forms. Each defect is in its lowest held charge, and a group such as OH is whole unless a note says otherwise. A layer's band edges are calculated apart, in the same functional on a k-mesh, and lined up by the potential at its inner atoms. They are the bulk material's, and lack a thin layer's confinement, though a monolayer's are those of the lone sheet. A crystal's have r²SCAN's shift from spin–orbit coupling, which nothing else has, and a glass's lie in the tails of its bands. Against 10 measured activation energies of H₂'s reaction with dangling bonds and of the H's loss, with zero-point terms, HSE06 was 0.35 eV off on average (16% of their size). That missed our marks, but beat predicting no change between like cases. The others' mean misses were: HISS 0.36 eV (17%), r²SCAN 0.39 eV (18%). At the Si and Ge of a channel, its barriers counted from H₂ in the gas were on average 0.33 eV too low (21%), and its energies to free an H atom 0.48 eV too high (18%). Some of the measured barriers count from H₂ dissolved in the oxide, which could move that first error by 0.1 eV (6%) either way. Those are all in Si, SiGe, SiC or SiO₂, and no other material's, passivant's or step's energy was checked. r²SCAN's anharmonic X–H stretches were on average 2.6% from 12 measured ones, some of them on free surfaces. That failed our check, as it did no better between like cases than predicting no change. Against 10 measured levels of dangling bonds at Si and SiC under SiO₂, HSE06 was 0.58 eV off on average (28% of the gap). That failed our check, as it did no better between like cases than predicting no change. On Si its +1/0 levels were on average 0.31 eV too low (28%), and its 0/−1 levels 0.13 eV too high (12%). On SiC those of a C adatom over a second-layer C, which may not be the measured centre, were 2.01 eV too high (62%). Against 46 measured levels of main-group defects in bulk crystals, placed in the middle of such stacks' channels, HSE06 gave a value for 43, and was 0.13 eV off on average (7% of the gap). That missed our marks, but beat predicting no change between like cases. Against 24 measured levels of transition metals placed likewise, HSE06 was 0.18 eV off on average (13% of the gap). That passed our check. Against 9 measured levels in insulators, which are less surely assigned, HSE06 gave a value for 7, and was 0.54 eV off on average (8% of the insulator's calculated gap), mostly too low. That missed our marks, but beat predicting no change between like cases. Against 36 measured valence offsets at insulators, HSE06 was 0.73 eV off on average (36% of their size), mostly too low. That missed our marks, but beat predicting no change between like cases. HSE06's isotropic hyperfine couplings were a median of 22% from 9 measured ones. That missed our marks, but beat predicting no change between like cases. For SiO₂ on Si(110), the HSE06 barrier for holes from Si into amorphous SiO₂, as a mean over its interfaces, is 0.91 eV (20%) under the median of 4 laboratories' measurements. For SiO₂ on Si(110), the HSE06 barrier for electrons from the valence edge of Si into amorphous SiO₂, as a mean over its interfaces, is 0.33 eV (8%) under the median of 2 laboratories' measurements."}, {"for": ["25%: a dangling bond on Si, backed by three Si (a centre of the Pb family), with Si₀.₇₅Ge₀.₂₅"], "about": "Plane-wave PAW DFT, with waves that fade out about a cutoff of 510 eV and end at 561, the one k-point (¼, ¼, ¼) and 0.01 eV of Gaussian smearing. The meta-GGA r²SCAN and the screened hybrid HSE06 each relaxed all the atoms, at a fixed lattice. The learned potential PET-MAD proposed the forms. Each defect is in its lowest held charge, and a group such as OH is whole unless a note says otherwise. A layer's band edges are calculated apart, in the same functional on a k-mesh, and lined up by the potential at its inner atoms. They are the bulk material's, and lack a thin layer's confinement, though a monolayer's are those of the lone sheet. A crystal's have r²SCAN's shift from spin–orbit coupling, which nothing else has, and a glass's lie in the tails of its bands. Against 10 measured activation energies of H₂'s reaction with dangling bonds and of the H's loss, with zero-point terms, HSE06 was 0.35 eV off on average (16% of their size). That missed our marks, but beat predicting no change between like cases. The others' mean misses were: HISS 0.36 eV (17%), r²SCAN 0.39 eV (18%). At the Si and Ge of a channel, its barriers counted from H₂ in the gas were on average 0.33 eV too low (21%), and its energies to free an H atom 0.48 eV too high (18%). Some of the measured barriers count from H₂ dissolved in the oxide, which could move that first error by 0.1 eV (6%) either way. Those are all in Si, SiGe, SiC or SiO₂, and no other material's, passivant's or step's energy was checked. r²SCAN's anharmonic X–H stretches were on average 2.6% from 12 measured ones, some of them on free surfaces. That failed our check, as it did no better between like cases than predicting no change. Against 10 measured levels of dangling bonds at Si and SiC under SiO₂, HSE06 was 0.58 eV off on average (28% of the gap). That failed our check, as it did no better between like cases than predicting no change. On Si its +1/0 levels were on average 0.31 eV too low (28%), and its 0/−1 levels 0.13 eV too high (12%). On SiC those of a C adatom over a second-layer C, which may not be the measured centre, were 2.01 eV too high (62%). Against 46 measured levels of main-group defects in bulk crystals, placed in the middle of such stacks' channels, HSE06 gave a value for 43, and was 0.13 eV off on average (7% of the gap). That missed our marks, but beat predicting no change between like cases. Against 24 measured levels of transition metals placed likewise, HSE06 was 0.18 eV off on average (13% of the gap). That passed our check. Against 9 measured levels in insulators, which are less surely assigned, HSE06 gave a value for 7, and was 0.54 eV off on average (8% of the insulator's calculated gap), mostly too low. That missed our marks, but beat predicting no change between like cases. Against 36 measured valence offsets at insulators, HSE06 was 0.73 eV off on average (36% of their size), mostly too low. That missed our marks, but beat predicting no change between like cases. HSE06's isotropic hyperfine couplings were a median of 22% from 9 measured ones. That missed our marks, but beat predicting no change between like cases."}], "members": [{"member": "0%: a dangling bond on Si, backed by three Si (a centre of the Pb family), with Si", "HSE06": -1.48, "HISS": -1.53, "r²SCAN": -1.42}, {"member": "25%: a dangling bond on Si, backed by three Si (a centre of the Pb family), with Si₀.₇₅Ge₀.₂₅", "HSE06": -1.47, "HISS": -1.53, "r²SCAN": -1.42}], "agreement": {"margin": 0.05, "all methods": {"on_each_member's_sign": {"agree": 2, "disagree": 0}, "on_each_pair's_order": {"agree": 0, "disagree": 0, "too_close_to_tell": 1}}, "HISS against HSE06": {"on_each_member's_sign": {"agree": 2, "disagree": 0}, "on_each_pair's_order": {"agree": 0, "disagree": 0, "too_close_to_tell": 1}, "mean_difference": -0.055, "mean_absolute_difference_as_percent_of_the_mean_size": 3.7, "mean_absolute_difference_in_changes_between_members_as_percent_of_their_mean_size": null}, "r²SCAN against HSE06": {"on_each_member's_sign": {"agree": 2, "disagree": 0}, "on_each_pair's_order": {"agree": 0, "disagree": 0, "too_close_to_tell": 1}, "mean_difference": 0.055, "mean_absolute_difference_as_percent_of_the_mean_size": 3.7, "mean_absolute_difference_in_changes_between_members_as_percent_of_their_mean_size": null}}}]}